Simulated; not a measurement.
{"formula": "Cu2GaBSe4", "space_group": "I-4", "property": "refractive index and optical absorption", "method": {"name": "r²SCAN by independent particles, moved to HSE06's gap, without excitons, local fields, phonons or spin–orbit coupling", "program": "dft", "known_error": "In our tests on 54 crystals with direct gaps over 1.2 eV, it missed the refractive index measured below the gap by 3% on average, while Abbe numbers were about a quarter too high, and absorption near the edge was often only half the measured."}, "notes": ["The onsets share the error of HSE06's gap. In our tests on 80 compounds of Cu or Ag, HSE06 missed the measured gap by 0.35 eV on average, and was usually too narrow.", "The remaining notes are on the crystal's structure and ground state.", "r²SCAN puts Cu's and Ag's filled d levels too high, so such a compound's gap is typically 0.6 to 1.1 eV too narrow, and can close."], "values": {"refractive_index_at_long_wavelengths": 2.82, "electronic_permittivity": 7.94, "refractive_index_at_589_nm": 3.17, "refractive_index_at_589_nm_by_polarisation": {"across c": 3.14, "along c": 3.22}, "birefringence_at_long_wavelengths": 0.003, "birefringence_at_589_nm": 0.071, "abbe_number": null, "onset_of_direct_absorption_at_1_per_μm_eV": 2.23, "onset_above_band_gap_eV": 0.12, "onset_of_direct_absorption_at_10_per_μm_eV": 2.95, "direct_absorption_at_589_nm_per_μm": 0, "efficiency_of_an_ideal_solar_cell_0.5_μm_thick_by_direct_absorption_percent": 17.5}, "structure": {"cell": {"a": 5.434, "c": 10.452}, "sites": [["Cu", "2a", 0, 0, 0], ["Cu", "2c", 0, 0.5, 0.25], ["Ga", "2b", 0, 0, 0.5], ["B", "2d", 0, 0.5, 0.75], ["Se", "8g", 0.2204, 0.2727, 0.8635]], "relaxed_in": "r²SCAN", "starting_structure": "a calculated one, made by putting other elements into a structure from the Materials Project or the Crystallography Open Database and relaxing it with the learned potential PET-OMat"}, "ground_state": {"method": "r²SCAN", "program": "dft", "energy_above_hull_meV_per_atom": 36, "magnetic_order": "none"}, "notes_on_the_results": {"notes": ["Every transition is moved up by 0.81 eV, which makes the least direct gap 2.11 eV, as in HSE06. That is also its band gap.", "The transition across r²SCAN's least direct gap, at Γ, is allowed: its Kane energy 2|p|²/m is 2.35 eV, as a mean over polarisations (0.00 across c and 7.0 along c). Another strong transition lies only 0.12 eV higher, and isn't counted.", "Some polarisation reaches 1 per μm at 2.13 eV, and at 2.25 eV all of them do, a spread of 0.12 eV. By axis, it is first reached at 2.25 eV across c and 2.13 eV along c.", "Up to 9 eV, the mean ε₂, smoothed, has peaks of 8.9 at 3.3 eV, 9.7 at 4.6 eV and 11 at 6.2 eV.", "The mean index rises by 0.3047 from 656 to 486 nm, for an Abbe number of 7.1, which doesn't count, since the crystal absorbs at or near those wavelengths.", "Sunlight (AM1.5G) offers 12.3 mA/cm² above the band gap of 2.11 eV, of which a film 500 nm thick on a mirror, with no reflection at its front, absorbs 10.6. With only the radiative loss of a perfect absorber with that gap, a film's efficiency would be 17.5%."]}, "run_times": {"this_property": ["HSE06 single point with band energies (8 atoms, 5×5×5 k-mesh, bands at 2 k-points): 45 s on 16 vCPUs (AMD EPYC).", "r²SCAN single point with independent-particle optics, 2 runs (8 atoms, 5×5×5 k-mesh): 19 s (1 k-point for the optics, 12 empty bands) and 2.2 min (31 empty bands) on 4 vCPUs (AMD EPYC).", "Together these used 22 vCPU-minutes."]}}